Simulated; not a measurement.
{"formula": "La4Zr3O12", "space_group": "P1", "property": "point defect", "of": {"defect": "La vacancy", "site": ["La", "1a", 0.0981, 0.2662, 0.5671]}, "method": {"name": "r²SCAN supercell at one k-point, searched from several starting structures in PBEsol, corrected for its size, and set against HSE06's band edges", "program": "VASP 6.6.1, with our DFT code for the band edges and the permittivity, and pydefect 0.10.1 for the correction"}, "notes": ["The remaining notes are on the crystal's structure and ground state.", "The gap in r²SCAN is typically 20 to 30% too narrow, by our tests."], "caution": "Some of these results are doubtful; see the notes after them.", "values": {"host_band_gap_eV": 5.47, "stable_charges": [3, 2, 0, -1, -3], "further_charges_may_be_stable": true, "transition_levels": [{"charges": "+3/+2", "above_valence_band_eV": 0.67, "below_conduction_band_eV": 4.81}, {"charges": "+2/0", "above_valence_band_eV": 1.25, "below_conduction_band_eV": 4.23}, {"charges": "0/-1", "above_valence_band_eV": 1.73, "below_conduction_band_eV": 3.75}, {"charges": "-1/-3", "above_valence_band_eV": 1.86, "below_conduction_band_eV": 3.61}], "formation_energy_with_fermi_level_at_valence_band_top_eV": {"+3": 0.39, "+2": 1.06, "+1": 2.33, "0": 3.55, "-1": 5.28, "-2": 7.61, "-3": 9.0}, "formation_energy_with_fermi_level_in_mid_gap_eV": 0.79, "growth_for_these_energies": {"favours_the_defect": "most", "chemical_potentials_from_elements_at_0_K_eV": {"La": -7.56}, "in_equilibrium_with": ["the phases into which the crystal would decompose, in its place", "O₂ gas at 1000 K and 1 bar", "solid La₂O₃ from the Materials Project"]}, "opposite_growth": {"chemical_potentials_from_elements_at_0_K_eV": {"La": -0.5}, "in_equilibrium_with": ["the phases into which the crystal would decompose, in its place", "solid La₂O₃ from the Materials Project", "solid La₂Zr₂O₇ from the Materials Project", "solid Zr₃O from the Materials Project"], "adds_to_formation_energy_eV": 7.05}, "unpaired_electrons": {"+3": 0, "+2": 1, "0": 1, "-1": 0, "-3": 0}, "capture_of_a_carrier": {"charge_before": -1, "captures": "electron", "zero_phonon_line_eV": 3.13, "relaxation_energy_eV": 3.11, "mean_phonon_energy_meV": null, "huang_rhys_factor": null, "classical_barrier_to_nonradiative_capture_eV": null, "emission_peak_if_radiative_eV": null, "emission_width_at_300_K_eV": null}}, "structure": {"cell": {"a": 6.622, "b": 6.635, "c": 6.638, "alpha": 98.03, "beta": 98.81, "gamma": 100.44}, "sites": [["La", "1a", 0, 0, 0], ["La", "1a", 0.0981, 0.2662, 0.5671], ["La", "1a", 0.4024, 0.788, 0.7201], ["La", "1a", 0.5629, 0.0938, 0.2636], ["Zr", "1a", 0.3245, 0.5352, 0.1561], ["Zr", "1a", 0.7177, 0.4068, 0.8758], ["Zr", "1a", 0.8445, 0.7008, 0.4631], ["O", "1a", 0.023, 0.3791, 0.9584], ["O", "1a", 0.1016, 0.9446, 0.6737], ["O", "1a", 0.1052, 0.5824, 0.4159], ["O", "1a", 0.275, 0.2513, 0.2676], ["O", "1a", 0.2855, 0.81, 0.0546], ["O", "1a", 0.3974, 0.4544, 0.8392], ["O", "1a", 0.5244, 0.7588, 0.4076], ["O", "1a", 0.6384, 0.0971, 0.9184], ["O", "1a", 0.663, 0.4872, 0.1846], ["O", "1a", 0.7522, 0.3183, 0.5696], ["O", "1a", 0.7701, 0.6994, 0.7692], ["O", "1a", 0.8801, 0.9529, 0.3097]], "relaxed_in": "r²SCAN", "starting_structure": "a guess, made by putting other elements into another crystal's structure, and relaxing or resizing it with learned potentials"}, "ground_state": {"method": "r²SCAN", "program": "our DFT code", "energy_above_hull_meV_per_atom": 65, "magnetic_order": "none"}, "notes_on_the_results": {"notes": ["Charges from +3 to −3 were calculated, in a supercell of 57 atoms whose images lie 9.5 Å apart. There, at one mean-value k-point, away from Γ, VASP relaxed 73 defect structures with PBEsol, and then, with r²SCAN, the best at each charge that the defect held. A relaxation stops, often at its first step in the second functional, once it is predicted to gain under 4 meV more in the first or 8 meV in the second, and that gain is counted. One that runs out of steps may have up to 50 meV left. The size correction (after Kumagai and Oba) uses a static permittivity of 22 to 30 by axis. Of three sites it is on the one that is lowest at a charge of −3, by 0.13 and 0.40 eV in PBEsol. Its other charges were started only there, and on another site its levels may differ. Of the four sites that La has, only three were calculated.", "Aligned by the mean electrostatic potential, HSE06's valence-band top lies 0.70 eV below r²SCAN's, and its conduction-band bottom 0.38 eV above r²SCAN's, whose gap is 4.39 eV with the supercell's settings. Unless it is said below, a deep level stays put while those edges move, so its depth changes by that edge's shift.", "The level (+2/0) takes more than one electron at once, but there the charge +1 lies 0.03 eV higher, so near that a negative U isn't shown. The level (−1/−3) takes more than one electron at once (negative U), and there the charge −2 lies 0.48 eV higher.", "At a charge of −3, its 7 nearest O (at first 2.34 to 2.75 Å away) move by 0.1 to 0.4 Å outwards. At a charge of −1, one O atom nearby moves 3.1 Å, into the empty site, and then has 1 O at 1.51 Å, while one other O atom moves 1.8 Å away from the site. At a charge of 0, with one unpaired electron and 87% of the atoms' spin on two O, one O atom nearby moves 1.8 Å away from the site, and then has 1 Zr at 2.14 Å, 3 La at 2.30 to 2.64 Å and 1 O at 2.60 Å, while one other O atom moves 1.1 Å, and two O have formed a bond of 1.35 Å. At a charge of +2, with one unpaired electron and 87% of the atoms' spin on two O, one O atom nearby moves 3.2 Å, into the empty site, and then has 2 O at 1.45 to 1.49 Å, while 2 other O atoms move 1.7 to 1.9 Å. At a charge of +3, one O atom nearby moves 1.3 Å, and then has 1 O at 1.50 Å, while 2 other O atoms move 0.8 to 1.0 Å, and 6 atoms have between them formed 3 O–O bonds of 1.49 Å.", "These energies put the crystal 65 meV per atom above its competing phases of other formulas, so it is taken as level with them, which narrows the chemical potentials' range or fixes them.", "At a charge of −1 the defect can capture an electron from the conduction-band bottom, which frees 3.13 eV. The atoms then rearrange, by 17.6 amu^½ Å in mass-weighted distance, and give 3.11 eV to phonons, so the emission peaks at 0.02 eV. Of that relaxation, 0.39 eV is the correction for the cell's size, mostly for the ions' polarisation beyond it. The motion and its forces are only those within the cell. An atom moves by 1.5 Å or more, so that distance is too long if a like site lies nearer. By the forces that set off that motion, the phonons' mean energy is 24 meV, and so the Huang–Rhys factor is 132. That makes the band 0.64 eV wide at half its height in the cold, and 0.98 eV at 300 K. The two states' parabolas cross 0.00 eV up, which is the classical barrier to capture without light. Any error in HSE06's gap passes into these energies. This capture is at the level (−1/−2), 2.34 eV above the valence-band top and 3.13 eV below the conduction-band bottom. That isn't among the levels above, since the state at a charge of −2 misses being stable by 0.48 eV where it comes nearest. In that state, with one unpaired electron and 87% of the atoms' spin on two O, its 7 nearest O (at first 2.34 to 2.75 Å away) move by up to 0.3 Å outwards. One pair of parabolas doesn't describe so long a move, so the phonons' energy, the Huang–Rhys factor and the barrier can't be trusted. By these energies so much of what the capture frees goes to phonons that it would hardly give light, so its peak and width are only for information. The electron is taken from its band's edge, though by this method it first traps itself in this crystal, by 0.66 eV, which would lower the zero-phonon line by as much. In our tests in GaN, this method's emission peaks were 0.15 to 0.9 eV too low.", "At a charge of +1 at least one starting structure didn't settle, or rearranged the whole cell, and is left out. At a charge of −1 or above, the vacancy's holes can bond the anions around it in many ways. So further starting structures brought those anions together, or moved one towards the empty site. The most promising new structures, if any, were also relaxed in r²SCAN, and count where it finds them clearly lower. A still lower one isn't ruled out. Much of the conduction-band bottom lies on La, whose 4f levels r²SCAN misplaces, so the defect's levels are less sure than usual.", "With the Fermi level at the valence-band top, Zr on La's site and a distant vacancy of Zr together cost 1.4 eV less, so there this vacancy may turn into such a pair.", "O₂ is taken as no richer than at 1000 K and 1 bar, and all else is at 0 K. With the Fermi level less than 2.47 eV below the conduction-band bottom its energy is below zero, so it would form until it had pushed the Fermi level back. No growth is in equilibrium with so unstable a crystal. Its own atoms' chemical potentials are on average 0.06 eV higher than those that are used, and one element's may be many times that, which would shift the formation energies, but not the levels.", "The size correction reaches 2.0 eV, so the energy at a charge of −3 is less sure. The level (+3/+2) lies inside r²SCAN's own valence band, and would leave the gap if it moved with that edge to HSE06's. By this method, the last hole at a charge of +3 is bound hardly more deeply, if at all, than one that traps itself in the perfect crystal, which gains 1.03 eV with its self-interaction avoided. So it may belong or pass to the host, and that charge may not be stable. Only the nearest neighbours are listed, so longer bonds may be left out. HSE06 often makes so wide a gap too narrow, by a few tenths of an eV or, in the widest, by over 2 eV, so levels may lie further from one edge or both than is given, and one just inside the true gap may be missed. The edges' error also passes into the formation energies of charged states, and of those with a shallow or localised carrier.", "The remaining notes are on the crystal's structure and ground state.", "Another structure of this formula, one built by analogy with a form of Y₄Zr₃O₁₂, in space group P-1, lies 24 meV per atom below the crystal."], "on_the_method": {"known_error": "This sort of defect wasn't checked systematically, but donors' levels deeper than 0.1 eV were 0.4 eV from measured ones on average, and anion vacancies' 0.6 eV; formation energies were 0.5 eV off for Schottky and Frenkel pairs, nearly all in halides, and a like calculation of neutral oxygen vacancies was 0.8 eV off."}}, "run_times": {"this_property": ["Our DFT code, r²SCAN single point (19 atoms, 36 k-points): 22 s on 4 vCPUs (AMD EPYC).", "Our DFT code, HSE06 single point with band energies (19 atoms, 3×3×3 k-mesh, bands at 6 k-points): 2.9 min on 16 vCPUs (AMD EPYC).", "Our DFT code, r²SCAN single point with band energies (19 atoms, 75 k-points, bands at 4 k-points): 12 s on 16 vCPUs (AMD EPYC).", "Our DFT code, r²SCAN DFPT Γ-point phonons, permittivity and Born charges with their ground state (19 atoms, 36 k-points, further k-points of its own for the field's response): 81 s on 16 vCPUs (AMD EPYC).", "pydefect, finite-size charge corrections, 83 runs: 1 to 4 s each on 4 vCPUs, summing to 3.2 min.", "Its runs, timed or not, include those on the perfect crystal, and any on an element, but not those behind its hull of competing phases."]}}